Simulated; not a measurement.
{"material": "amorphous Al₆₀La₃₃Mg₇ oxynitride with 21% N", "family": "amorphous high-κ oxides", "design": {"base": "Al", "second": "La", "second_percent": 33, "third": "Mg", "third_percent": 7, "fourth": null, "fourth_percent": 0, "nitrogen": 21}, "nominal_atomic_percent": {"Al": 25.8, "La": 14.19, "Mg": 3.01, "N": 11.97, "O": 45.03}, "method": "One cell of this glass, which learned potentials quenched from the melt and DFT then relaxed. One cell's values scatter about the glass's. Springs kept the hot anions from pairing. So fast a quench leaves more disorder than a real glass has, and the composition may really crystallise or unmix. VASP then calculated the cells in r²SCAN+rVV10 at one k-point, without spin. A cell counts as relaxed if no force is over 0.15 eV/Å. A learned potential proposes how the ions follow a strain or a field, and directions in which it slides are pinned. That can leave one cell's modulus a fifth too high. The moduli are Voigt's averages, an upper bound. Neighbours are counted within 1.32 times the cation's usual distance to its three nearest anions, and their means are over the cations. The mean bond length averages each kind of bond's median. The formation energy is from the elements' crystals and molecules, whose runs had their own cutoff and k-meshes, with no correction. The electrons' responses are plain r²SCAN's. The spectrum is of independent electrons on a finer mesh, with the empty bands raised by HSE06's shift. Tauc's line is fitted where α is 30,000 to 200,000 per cm, and no gap is given where it ends well below the cells' lowest transitions. The index is at 633 nm, from ε∞ in a finite field, with that spectrum's dispersion.", "check_against_measurements": {"summary": "Against measurements on dense films and bulk glasses of oxides and oxynitrides, this method's mean error, and its root-mean-square error in a change, were: density 1% low and 5% (45 cases); Young's modulus 18% low and 21% (29 cases); index 1% high and 3% (34 cases); dielectric constant κ 3% low and 37% (76 cases); Tauc gap 13% low and 23% (31 cases, and 1 with no value). Over amorphous materials of all sorts, they were 1% high and 2% for 50 bond lengths, and 1% high and 13% for 53 coordination numbers. No formation energy or thermal conductivity was compared.", "properties": {"density": {"bar": "met", "least_change_taken_as_resolved": "12%"}, "Young's modulus": {"bar": "missed, with an error in a change of 21% (23% among films), against a bar of 11% and 64% for predicting no change", "least_change_taken_as_resolved": "26%"}, "refractive index": {"bar": "missed, with an error in a change of 4.1% among films, against a bar of 3.5% and 19% for predicting no change", "least_change_taken_as_resolved": "7%"}, "dielectric constant κ": {"bar": "missed, with an error in a change of 37% (45% among films), against a bar of 15% and 90% for predicting no change", "least_change_taken_as_resolved": "57%"}, "Tauc gap": {"bar": "missed, with an error in a change of 23%, against a bar of 9% and 39% for predicting no change", "least_change_taken_as_resolved": "26%"}, "mean bond length": {"bar": "missed, with an error in a change of 2.7% among films, against a bar of 2% and 22% for predicting no change", "least_change_taken_as_resolved": "4%"}, "mean coordination number": {"bar": "missed, with an error in a change of 13% (15% among films), against a bar of 10% and 69% for predicting no change", "least_change_taken_as_resolved": "17%"}}}, "atoms_in_the_cell": {"Al": 26, "La": 14, "Mg": 3, "N": 12, "O": 45}, "density_g_per_cm3": 4.474, "youngs_modulus_gpa": 99.648, "mean_coordination": 4.977, "mean_bond_length_angstrom": 2.119, "formation_energy_ev_per_atom": -2.927, "bulk_modulus_gpa": 103.138, "shear_modulus_gpa": 37.21, "failures": [], "structure_from_the_learned_potential": {"cubic_cell_side_angstrom": 11.0, "positions_angstrom": {"Al": [[7.82, 0.755, 7.204], [8.064, 10.925, 0.476], [3.206, 0.295, 10.192], [0.941, 5.873, 0.755], [8.564, 5.09, 0.055], [7.046, 7.343, 9.55], [8.951, 7.132, 7.692], [1.982, 6.433, 2.947], [9.088, 2.166, 1.419], [5.906, 5.171, 7.376], [7.006, 3.764, 2.631], [0.006, 0.176, 2.61], [4.541, 1.7, 1.919], [0.559, 5.091, 8.874], [5.781, 10.291, 9.358], [2.969, 0.203, 3.476], [0.008, 0.283, 10.526], [3.016, 5.882, 6.744], [1.995, 9.206, 1.318], [9.464, 2.54, 9.359], [6.623, 2.935, 5.272], [1.444, 2.247, 8.327], [4.02, 4.338, 9.151], [10.405, 9.953, 7.497], [1.739, 0.115, 5.781], [4.522, 4.958, 4.486]], "La": [[5.042, 6.235, 1.289], [10.326, 8.224, 10.456], [1.789, 3.068, 4.481], [9.981, 5.013, 3.066], [2.214, 3.082, 0.409], [3.384, 8.259, 9.02], [6.951, 10.658, 3.86], [6.218, 2.556, 10.445], [10.337, 8.521, 4.574], [3.949, 8.435, 4.72], [7.126, 6.734, 4.807], [4.403, 1.377, 7.053], [9.665, 1.5, 4.87], [9.372, 4.288, 6.96]], "Mg": [[7.753, 7.847, 1.563], [4.951, 9.86, 1.275], [1.001, 7.67, 7.226]], "N": [[1.123, 0.393, 4.071], [1.262, 4.805, 2.287], [4.042, 1.572, 0.177], [0.537, 10.353, 1.045], [7.244, 6.401, 0.115], [6.847, 1.186, 5.712], [8.431, 3.896, 1.491], [1.766, 7.395, 1.321], [1.872, 1.685, 6.66], [9.388, 1.29, 10.764], [0.041, 3.312, 8.815], [4.07, 10.68, 8.696]], "O": [[9.139, 10.728, 6.545], [4.139, 5.785, 8.181], [10.473, 1.922, 2.473], [8.464, 8.225, 9.011], [10.157, 5.895, 0.54], [1.21, 8.095, 9.133], [6.342, 10.803, 10.984], [4.952, 3.236, 4.796], [3.266, 9.724, 0.132], [8.352, 3.877, 9.744], [7.07, 4.29, 6.315], [3.729, 6.277, 3.382], [10.57, 3.645, 4.983], [5.106, 5.988, 5.856], [9.008, 6.417, 5.985], [4.323, 4.471, 10.852], [0.927, 9.813, 6.576], [1.595, 5.198, 10.291], [5.736, 2.934, 1.814], [8.855, 2.076, 7.729], [6.2, 8.827, 5.02], [10.143, 8.274, 7.034], [2.912, 3.064, 8.852], [4.914, 0.206, 2.773], [5.733, 8.513, 9.558], [2.932, 7.672, 6.652], [2.935, 4.797, 5.373], [10.479, 10.323, 9.17], [7.835, 0.98, 1.894], [7.883, 3.158, 4.034], [5.498, 3.66, 8.39], [3.476, 10.827, 5.223], [8.654, 9.336, 0.746], [1.046, 7.163, 4.246], [6.08, 5.192, 3.243], [7.093, 6.376, 8.0], [9.55, 10.518, 3.551], [1.391, 5.674, 7.436], [5.868, 8.314, 2.077], [2.933, 9.557, 2.791], [1.525, 1.05, 9.857], [6.705, 0.48, 8.483], [8.805, 7.211, 3.162], [10.011, 5.996, 8.615], [2.988, 1.907, 2.739]]}}, "structure_relaxed_by_dft": {"cubic_cell_side_angstrom": 11.021, "positions_angstrom": {"Al": [[7.885, 0.652, 7.073], [8.154, 11.005, 0.418], [3.254, 0.34, 10.252], [0.896, 5.874, 0.746], [8.594, 5.133, 0.116], [7.041, 7.306, 9.606], [8.993, 7.106, 7.743], [1.952, 6.431, 2.915], [9.121, 2.216, 1.424], [5.849, 5.182, 7.46], [7.019, 3.94, 2.631], [0.038, 0.146, 2.612], [4.575, 1.755, 2.014], [0.56, 4.966, 8.822], [5.856, 10.209, 9.256], [2.969, 0.175, 3.477], [0.059, 0.295, 10.563], [3.079, 5.893, 6.737], [2.038, 9.201, 1.321], [9.447, 2.508, 9.406], [6.627, 2.981, 5.216], [1.484, 2.206, 8.354], [3.975, 4.374, 9.237], [10.512, 9.987, 7.523], [1.759, 0.085, 5.801], [4.504, 5.005, 4.447]], "La": [[4.963, 6.453, 1.254], [10.372, 8.282, 10.538], [1.795, 3.042, 4.592], [10.044, 5.131, 3.215], [2.219, 3.09, 0.507], [3.339, 8.365, 8.976], [6.985, 10.526, 3.691], [6.228, 2.702, 10.576], [10.335, 8.591, 4.636], [3.977, 8.459, 4.742], [7.134, 6.702, 4.914], [4.499, 1.233, 7.021], [9.57, 1.557, 4.714], [9.236, 4.207, 7.023]], "Mg": [[7.773, 7.868, 1.58], [5.054, 10.042, 1.111], [0.948, 7.559, 7.281]], "N": [[1.133, 0.359, 4.097], [1.249, 4.798, 2.266], [4.116, 1.572, 0.257], [0.584, 10.357, 1.046], [7.204, 6.376, 0.17], [7.093, 1.241, 5.502], [8.474, 3.941, 1.526], [1.799, 7.383, 1.269], [2.021, 1.63, 6.713], [9.48, 1.306, 10.827], [10.995, 3.197, 8.675], [4.121, 10.743, 8.765]], "O": [[9.386, 10.879, 6.5], [4.156, 5.805, 8.228], [10.514, 1.892, 2.455], [8.502, 8.139, 9.112], [10.132, 6.024, 0.59], [1.201, 8.086, 9.158], [6.503, 10.967, 10.744], [4.963, 3.277, 4.723], [3.296, 9.765, 0.146], [8.441, 3.924, 9.823], [6.948, 4.267, 6.388], [3.684, 6.353, 3.388], [10.587, 3.641, 5.058], [5.031, 6.0, 5.896], [9.047, 6.37, 6.036], [4.273, 4.56, 10.948], [1.0, 9.777, 6.609], [1.447, 5.093, 10.328], [5.765, 2.997, 1.896], [8.512, 2.006, 7.987], [6.229, 8.81, 5.017], [10.13, 8.314, 7.089], [2.842, 3.128, 8.97], [4.91, 0.199, 2.766], [5.701, 8.465, 9.677], [2.886, 7.67, 6.631], [2.915, 4.834, 5.334], [10.533, 10.37, 9.197], [7.842, 1.02, 1.86], [7.915, 3.492, 4.088], [5.47, 3.679, 8.516], [3.511, 10.82, 5.223], [8.644, 9.39, 0.762], [0.821, 7.04, 4.128], [6.024, 5.335, 3.213], [7.087, 6.368, 8.032], [9.578, 10.501, 3.495], [1.482, 5.62, 7.48], [5.925, 8.527, 2.026], [2.885, 9.53, 2.844], [1.573, 1.059, 9.913], [6.666, 10.824, 7.893], [8.749, 7.308, 3.258], [10.08, 5.931, 8.554], [2.993, 1.91, 2.798]]}}, "run_times": ["melt and quench on the learned potential PET-MAD-S 1.6 (with VASP's single points, to correct its pressure), 6 runs (100 atoms): 3,209 to 8,544 s each on 4 vCPUs (AMD EPYC, Intel Xeon).", "r²SCAN+rVV10 relaxation in VASP, 6 runs (100 atoms): 346 to 4,609 s each on 16 vCPUs (AMD EPYC).", "r²SCAN response to a field in VASP, 4 runs (100 atoms): 1,410 to 2,118 s each on 16 vCPUs (AMD EPYC).", "r²SCAN response to a field in VASP (again, by damped steps, as the Born charges had missed their sum rule) (100 atoms): 3,282 s on 16 vCPUs (AMD EPYC).", "r²SCAN+rVV10 force constants in VASP, 4 runs (100 atoms): 990 to 1,377 s each on 16 vCPUs (AMD EPYC).", "r²SCAN+rVV10 elastic constants in VASP, 6 runs (100 atoms): 924 to 2,236 s each on 16 vCPUs (AMD EPYC, Intel Xeon).", "HSE06 levels in VASP, 4 runs (100 atoms): 216 to 348 s each on 16 vCPUs (AMD EPYC).", "r²SCAN optical spectrum in VASP, 4 runs (100 atoms): 535 to 1,297 s each on 16 vCPUs (AMD EPYC, Intel Xeon)."]}